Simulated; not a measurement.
{"formula": "KPdCl3", "space_group": "C2/m", "property": "band gap", "method": {"name": "HSE06, without phonons or spin–orbit coupling, but for the values that name the coupling", "program": "dft", "known_error": "We have no test on such crystals, and in our tests on nine compounds of Pd, Pt or Ir without moments, none an oxide, fluoride or chloride, HSE06 missed the measured gap by 0.3 eV on average, either way."}, "notes": ["If this gap lies between the filled and the empty d levels of Pd, excitations within that shell can absorb light far below it.", "HSE06's band edges were sought on its k-mesh, at points where the ground state's bands lie at or near their edges, and where its own levels pointed to a narrower gap. So a place that symmetry doesn't fix is usually taken from those bands, and is only rough.", "Coordinates of k are in the reciprocal axes of the conventional cell."], "structure": {"cell": {"a": 11.404, "b": 10.179, "c": 5.052, "beta": 101.85}, "sites": [["K", "4i", 0.1335, 0, 0.7877], ["Pd", "4g", 0, 0.3339, 0], ["Cl", "4i", 0.3982, 0, 0.7302], ["Cl", "8j", 0.1124, 0.1784, 0.2659]], "relaxed_in": "r²SCAN+rVV10", "starting_structure": "a calculated one from the Alexandria database"}, "values": {"band_gap_eV": 3.07, "gap_type": "indirect", "valence_top_at": "near k = (0.02, 0.47, 0.5)", "conduction_bottom_at": "zone-boundary point k = (1, 0, −0.5)", "least_direct_gap_eV": 3.13, "least_direct_gap_at": "zone-boundary point k = (1, 0, −0.5)", "band_gap_with_spin_orbit_eV": 3.04}, "ground_state": {"method": "r²SCAN+rVV10", "program": "dft", "energy_above_hull_meV_per_atom": 76, "band_gap_eV": 1.65, "magnetic_order": "none"}, "notes_on_the_results": {"notes": ["The gap with spin–orbit coupling is HSE06's, less the 0.03 eV that the coupling takes from the gap in r²SCAN on this structure.", "The remaining notes are on the crystal's structure and ground state.", "Another structure of this formula, one built by analogy in space group Ibam, lies 30 meV per atom below the crystal."]}, "run_times": {"this_property": ["HSE06 single point with band energies (10 atoms, 36 k-points, bands at 6 k-points): 24 s on 16 vCPUs (Intel Xeon).", "r²SCAN single point, 2 runs (10 atoms): 13 s (36 k-points) and 19 s (144 k-points) on 4 vCPUs (Intel Xeon).", "r²SCAN single point with band energies (10 atoms, 36 k-points, bands at 94 k-points): 9 s on 16 vCPUs (Intel Xeon).", "r²SCAN single point with band energies, 2 runs (10 atoms, 36 k-points): 17 s (bands at 47 k-points) and 30 s (bands at 34 k-points) on 4 vCPUs (Intel Xeon).", "r²SCAN+SOC single point with band energies (10 atoms, 36 k-points, with a search for the band edges over many further k-points): 20 s on 16 vCPUs (Intel Xeon).", "Together these used 19 vCPU-minutes.", "Of these, the runs added for a study of the band edges with spin–orbit coupling (methods run: r²SCAN, r²SCAN+SOC) used 13 vCPU-minutes.", "A calculation may also rest on runs that weren't added for it."]}}